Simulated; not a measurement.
{"reaction": "[HfH4]2 → 2 HfH4", "what": "Splitting the dimer of hafnium tetrahydride, in the gas", "about": "Each species is calculated as one uncharged molecule in vacuum, in its lowest form found, whatever its form in a real solid, liquid or vapour. Molecules are chosen to fill series, and some have never been made.", "series": ["Splitting the dimer of MH4, in the gas", "Splitting the dimer of HfZ4, in the gas"], "method": {"program": "The DFT code, in Gaussian basis sets, with all electrons and scalar relativity (X2C).", "structures": "Shapes, conformers and spins were searched with the learned potential OrbMol-v2. The lowest few of each spin were then relaxed in PBE0-D3(BJ), which also gave the harmonic vibrations. That used x2c-TZVPPall on C and H, and the energies' basis on other atoms.", "energies": "Single points on those structures, each with a search for lower electronic states, in x2c-TZVPPall (quadruple zeta from K on) with added diffuse functions, and with no counterpoise correction. Open shells are unrestricted, and so is a singlet where that lowers it. Each species has the spin that is lowest in ωB97M-V, which is the main method. ωB97M(2) is a double hybrid.", "CCSD(T)": "On restricted Hartree–Fock orbitals, in x2c-TZVPPall, plus MP2's change on going to x2c-QZVPPall with added diffuse functions. Hf to Hg instead have cc-pwCVTZ-PP and cc-pwCVQZ-PP, with core potentials. The valence is correlated, with any shells just under it, and the rest is frozen. It isn't extrapolated to a complete basis.", "thermal_terms": "An ideal gas at 1 bar, of rigid rotors with PBE0-D3(BJ)'s unscaled harmonic vibrations. The entropy of modes under about 100 cm⁻¹ is damped by Grimme's formula. Only one conformer counts, so entropies and free energies of floppy molecules are rough. All the methods share these terms, and the spin–orbit shift.", "charges_and_bond_orders": "Intrinsic charges and spin populations come from the DFT code's own form of intrinsic atomic orbitals, and bond orders are Wiberg–Mayer indices in similar orbitals.", "spin_orbit_coupling": "Its shift is that of self-consistent two-component PBE0, in a triple-zeta basis with spin–orbit core potentials on heavy atoms. A light degenerate radical has its first-order lowering instead, and a free F, Cl or Br atom has its hydride's shift plus that lowering (an atom's from the DFT code's built-in PBE atom)."}, "check_against_measurements": "This reaction counts as unchecked, as the check had too few cases like it. On 20 measured enthalpies of splitting dimers (halides of Li, Na, K, Al, Ga, In, Sn and Fe, and Al2Me6), ωB97M-V is off by a mean of 5 kJ/mol (3.1%), and passes the marks that were set beforehand.", "check_of_the_search": "Of 139 random reactions that were searched again, with 2.5 times the effort and other random starts, 0 of 263 species and 2 of 32 saddles came out over 4 kJ/mol lower. The largest fall in a barrier was 41 kJ/mol (13%). The reaction enthalpies moved by a mean of 0.1 kJ/mol (0.04%). That leaves out 1 whose repeat hadn't ended.", "products_less_reactants": {"enthalpy_at_298_K_kJ_per_mol": {"ωB97M-V": 153.2, "PBE0-D3(BJ)": 171.5, "r²SCAN-D4": 169.2, "ωB97M(2)": 173.3, "CCSD(T)": 163.9}, "agreement": "The 5 values agree on its sign. They span 20 kJ/mol, or 13% of ωB97M-V's.", "its_parts_kJ_per_mol": {"ωB97M-V electronic energy": 168.1, "spin–orbit shift": -0.6, "PBE0-D3(BJ) zero-point energy": -18.9, "heating to 298 K": 4.6}, "PBE0-D3(BJ)_entropy_at_298_K_J_per_mol_K": 127, "ωB97M-V_Gibbs_energy_at_1_bar_kJ_per_mol": {"298 K": 115, "500 K": 89, "700 K": 64}, "D3(BJ)_dispersion's_part_of_PBE0's_value_kJ_per_mol": 8.1}, "ceilings_on_the_rate": {"method": "A rough ceiling, as no path was searched: the equilibrium constant, times the rate at which the two products would rejoin if every collision of hard spheres 5 Å across did so, and at most kT/h. A barrier to rejoining, a change of spin or the need to line up makes the real rate lower, perhaps by powers of ten. It's the forward rate alone, in the high-pressure limit, so a small molecule at a reactor's pressure can be far slower, and a surface far faster. The rates aren't checked against measurements, and an error of 10 kJ/mol changes one 8-fold at 300 °C. The methods share their entropies, whose error can be tenfold too, and isn't in the spread.", "200 °C": {"log10_of_the_rate_per_s": {"ωB97M-V": -0.9, "PBE0-D3(BJ)": -3.0, "r²SCAN-D4": -2.7, "ωB97M(2)": -3.2, "CCSD(T)": -2.1}, "spread_across_methods_in_powers_of_ten": 2.2, "in_ωB97M-V": {"set_by": "the products' parting", "ΔH_kJ_per_mol": 153, "log10_of_the_prefactor_of_exp(−ΔH/RT)_per_s": 16.0}}, "300 °C": {"log10_of_the_rate_per_s": {"ωB97M-V": 2.0, "PBE0-D3(BJ)": 0.3, "r²SCAN-D4": 0.5, "ωB97M(2)": 0.1, "CCSD(T)": 1.0}, "spread_across_methods_in_powers_of_ten": 1.8, "in_ωB97M-V": {"set_by": "the products' parting", "ΔH_kJ_per_mol": 153, "log10_of_the_prefactor_of_exp(−ΔH/RT)_per_s": 15.9}}, "400 °C": {"log10_of_the_rate_per_s": {"ωB97M-V": 4.0, "PBE0-D3(BJ)": 2.6, "r²SCAN-D4": 2.8, "ωB97M(2)": 2.4, "CCSD(T)": 3.2}, "spread_across_methods_in_powers_of_ten": 1.6, "in_ωB97M-V": {"set_by": "the products' parting", "ΔH_kJ_per_mol": 152, "log10_of_the_prefactor_of_exp(−ΔH/RT)_per_s": 15.8}}}, "species": [{"species": "[HfH4]2", "name": "hafnium tetrahydride dimer", "formula": "H8Hf2", "spin": "singlet", "starts_relaxed": {"by the learned potential": 56, "by DFT, until clearly higher": 3}, "in_PBE0-D3(BJ)": {"bonds_to_the_centre": [{"ligand": "H", "count": 2, "binds": "bridging", "distances_Å": {"Hf–H": [1.884, 2.005]}, "sum_of_those_bonds'_orders": 0.88, "ligand's_intrinsic_charge_e": -0.2}, {"ligand": "H", "count": 1, "binds": "bridging", "distances_Å": {"Hf–H": [1.903, 2.065]}, "sum_of_those_bonds'_orders": 0.87, "ligand's_intrinsic_charge_e": -0.27}, {"ligand": "H", "count": 5, "distances_Å": {"Hf–H": 1.841}, "bond_order": 0.86, "relaxed_force_constant_N_per_m": 167, "ligand's_intrinsic_charge_e": -0.33}], "angles_degrees": {"H–Hf–H": [61, 65, 71, 75, 107, 108, 124, 125]}, "distance_between_the_centres_Å": 3.03, "bond_order_between_the_centres": 0.44, "centre's_charge_e": {"intrinsic": 1.11, "Bader": 2.21}, "dipole_moment_D": 5.15, "highest_filled_level_eV": -7.73, "orbital_gap_eV": 4.43, "zero_point_energy_kJ_per_mol": 138.2, "entropy_at_298_K_J_per_mol_K": 350, "strongest_harmonic_infrared_bands_[cm⁻¹,km/mol]": [[658, 307], [1587, 1284], [1681, 436], [1690, 330], [1712, 445]], "atoms_Å": "Hf 0.000 0.000 0.000; H -0.937 -0.597 -1.668; H 1.246 -0.729 -1.477; H -0.006 1.729 0.632; H 1.417 -0.869 0.797; Hf 0.296 -0.128 -3.012; H 0.118 1.149 -1.639; H 0.563 1.508 -3.799; H -1.017 -1.103 -3.843; H -1.540 -0.817 0.588"}}, {"species": "HfH4", "name": "hafnium tetrahydride", "formula": "H4Hf", "spin": "singlet", "starts_relaxed": {"by the learned potential": 16, "by DFT, until clearly higher": 3}, "in_PBE0-D3(BJ)": {"bonds_to_the_centre": [{"ligand": "H", "count": 4, "distances_Å": {"Hf–H": 1.832}, "bond_order": 0.89, "relaxed_force_constant_N_per_m": 176, "ligand's_intrinsic_charge_e": -0.34}], "angles_degrees": {"H–Hf–H": [109, 110]}, "centre's_charge_e": {"intrinsic": 1.37, "Bader": 2.27}, "dipole_moment_D": 0.01, "highest_filled_level_eV": -8.49, "orbital_gap_eV": 6.45, "zero_point_energy_kJ_per_mol": 59.6, "entropy_at_298_K_J_per_mol_K": 239, "strongest_harmonic_infrared_bands_[cm⁻¹,km/mol]": [[553, 553], [1724, 1518]], "atoms_Å": "Hf 0.000 0.000 0.000; H 0.444 -1.777 0.048; H 0.053 0.595 -1.732; H 1.189 0.958 1.012; H -1.690 0.227 0.670"}}], "notes_on_the_results": {"remarks": ["The dimer is bridged by 3 H."]}, "run_times": ["search over shapes, conformers and spins, with the learned potential OrbMol-v2, 2 runs (5 to 10 atoms): 17 to 87 s each on 4 vCPUs (AMD EPYC).", "PBE0-D3(BJ) relaxations and vibrations, in the DFT code (10 atoms): 343 s on 8 vCPUs (AMD EPYC).", "single points in four functionals, with PBE0's charges and bond orders, in the DFT code (10 atoms): 105 s on 8 vCPUs (AMD EPYC).", "PBE0-D3(BJ) relaxations and vibrations, in the DFT code (5 atoms): 113 s on 4 vCPUs (AMD EPYC).", "single points in four functionals, with PBE0's charges and bond orders, in the DFT code (5 atoms): 38 s on 4 vCPUs (AMD EPYC).", "PBE0 single points without and with spin–orbit coupling, in the DFT code, 2 runs (5 to 10 atoms): 8 to 9 s each on 4 vCPUs (AMD EPYC).", "CCSD(T) in a triple-zeta basis, and MP2 in a quadruple-zeta one, in the DFT code (10 atoms): 54 s on 16 vCPUs (AMD EPYC).", "CCSD(T) in a triple-zeta basis, and MP2 in a quadruple-zeta one, in the DFT code (5 atoms): 12 s on 8 vCPUs (AMD EPYC)."]}